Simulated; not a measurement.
{"formula": "LiBaInF6", "space_group": "P-31c", "property": "refractive index and optical absorption", "method": {"name": "r²SCAN by independent particles, moved to HSE06's gap, without excitons, local fields, phonons or spin–orbit coupling", "program": "dft", "known_error": "In our tests on 54 crystals with direct gaps over 1.2 eV, it missed the refractive index measured below the gap by 3% on average, while Abbe numbers were about a quarter too high, and absorption near the edge was often only half the measured."}, "notes": ["The onsets rest on HSE06's gap, which is too narrow in such halides, and leave out excitons, which lower a real edge and so take back part of that error. In our tests on five, that gap lay from 1.5 eV under the measured edge of absorption to 0.3 above it.", "The remaining notes are on the crystal's structure and ground state.", "The gap of a halide in r²SCAN is typically 25 to 35% too narrow, by our tests."], "structure": {"cell": {"a": 5.411, "c": 11.264}, "sites": [["Li", "2c", "1/3", "2/3", 0.25], ["Ba", "2b", 0, 0, 0], ["In", "2d", "2/3", "1/3", 0.25], ["F", "12i", 0.0042, 0.3767, 0.1467]], "relaxed_in": "r²SCAN", "starting_structure": "a calculated one from the Alexandria database"}, "values": {"refractive_index_at_long_wavelengths": 1.45, "electronic_permittivity": 2.09, "refractive_index_at_589_nm": 1.45, "refractive_index_at_589_nm_by_polarisation": {"across c": 1.45, "along c": 1.46}, "birefringence_at_long_wavelengths": 0.002, "birefringence_at_589_nm": 0.002, "abbe_number": 87, "onset_of_direct_absorption_at_1_per_μm_eV": 8.05, "onset_above_band_gap_eV": 0.31, "onset_of_direct_absorption_at_10_per_μm_eV": 8.43, "direct_absorption_at_589_nm_per_μm": 0, "efficiency_of_an_ideal_solar_cell_0.5_μm_thick_by_direct_absorption_percent": 0.0}, "ground_state": {"method": "r²SCAN", "program": "dft", "energy_above_hull_meV_per_atom": 42, "magnetic_order": "none"}, "notes_on_the_results": {"notes": ["Every transition is moved up by 1.33 eV, which makes the least direct gap 7.74 eV, as in HSE06. That is also its band gap.", "The transition across r²SCAN's least direct gap, at Γ, is weak: its Kane energy 2|p|²/m is 0.14 eV, as a mean over polarisations (0.21 across c and 0.00 along c). That is summed over the 2 transitions within about 0.03 eV of the lowest. The first transition at that point whose mean Kane energy is 1 eV or more lies 0.37 eV higher.", "Direct absorption that is under 1 per μm, but can still matter in a thick piece, begins at the least direct gap of 7.74 eV.", "The polarisations' onsets lie close together: their spread, from where one reaches 1 per μm to where all do, is 0.06 eV.", "Up to 15 eV, the mean ε₂, smoothed by 0.1 eV, has peaks of 1.4 at 9.5 eV, 1.5 at 11.2 eV, 1.8 at 12.1 eV and 2.0 at 13.1 eV."]}, "run_times": {"this_property": ["HSE06 single point with band energies (18 atoms, 32 k-points, bands at 1 k-point): 11 s on 16 vCPUs (AMD EPYC).", "r²SCAN single point with independent-particle optics (18 atoms, 75 k-points, 142 bands, k·p interpolation between the k-points): 2.1 min on 4 vCPUs (Intel Xeon).", "r²SCAN single point with independent-particle optics (18 atoms, 75 k-points, 1 k-point for the optics, 50 empty bands): 21 s on 4 vCPUs (Intel Xeon).", "Together these used 13 vCPU-minutes."]}}